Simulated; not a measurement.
{"title": "H* + H* → H₂(g), at two neighbouring top atoms (N–H and N–H) on H-covered GaN(000-1)", "sort": "recombinative desorption", "process": "epitaxy on GaN from the vapour, or its doping, pretreatment or contamination", "equation": "H* + H* → H₂(g)", "surface": "H-covered GaN(000-1): the face that ends in N. Three top atoms in four bear H. The site is two neighbouring top atoms (N and N), which each bear H. In the equation, * marks a group on the surface.", "series": [{"series": "recombinative desorption, as the face changes (reaction: H* + H* → H₂(g); crystal: GaN; cover of the other sites: H)", "what_changes": "the face", "here": "(000-1), at two neighbouring top atoms (N–H and N–H), with one top atom in four uncovered"}, {"series": "recombinative desorption, as the crystal changes (reaction: H* + H* → H₂(g); face: (000-1); cover of the other sites: H; site: two neighbouring top atoms)", "what_changes": "the crystal", "here": "GaN, at two neighbouring top atoms (N–H and N–H), with one top atom in four uncovered"}, {"series": "recombinative desorption, as the reaction changes (crystal: GaN; face: (000-1); cover of the other sites: H; site: two neighbouring top atoms)", "what_changes": "the reaction", "here": "H* + H* → H₂(g), at two neighbouring top atoms (N–H and N–H), with one top atom in four uncovered"}], "method": {"slab": "The slab has 8 atomic layers, and was built at the bulk's r²SCAN+rVV10 lattice constants. Its lowest two layers are held, as is the underside's ending of H on three dangling bonds in four and NH₃ on the fourth. The top's reconstruction and cover were chosen, and weren't tested against others. For this record DFT relaxed all but the 45 held atoms of the slab's 126 (Ga₄₈N₅₁H₂₇), in a periodic cell of 11.01 by 11.01 Å at 120° (1.05 nm²) that is 25 Å high.", "dft": "Plane-wave PAW DFT in our DFT code, with a cutoff of 510 eV (around which the plane waves fade out), a 2×2 mesh of k-points shifted from Γ by 0.5 and 0.5 of a step, Gaussian smearing of 0.02 eV and a dipole correction. Each gas is one molecule in a box, at the same cutoff. Structures were converged on r²SCAN+rVV10's own forces, to 0.03 eV/Å unless a doubt says otherwise, by our optimiser, in which a learned potential only chooses the next point. Each energy is then a single point with a search for lower electronic states, magnetic ones included. The values in HSE06-D3(BJ), rev-vdW-DF2 and RPBE are such single points on r²SCAN+rVV10's structures, and not those methods' own minima or saddles. RPBE has no dispersion term, so can put a state that dispersion binds, as it does a large adsorbed molecule, far too high.", "search": "Paths were searched with the potential PET-MAD (PET-MAD-S 1.6, learned from r²SCAN without spin), with D3(BJ) added. From 1 choice of reacting atoms it relaxed 95 poses with the bonds half made, tried to climb from 1 of them to saddles, and drove the bonds from 10 other starts, and found 10 paths, repeats included. 2 of the lowest paths were then tried in DFT. The record gives one that runs downhill from the gas if there is one, and otherwise the lowest, preferring those without side reactions. Each saddle has a negative curvature in DFT, and was followed down on both sides. A lower path, or another reaction altogether, may exist.", "zero_point_terms": "They are harmonic, from the vibrations of 9 atoms at and around the reacting bonds, with all the others held. Each is for r²SCAN+rVV10's own states, and needn't suit a method whose value is between others.", "warnings": "The optimiser's points go through the program's interface for dynamics, which can warn of a trajectory's energy whenever the search jumps to an unrelated structure. A real change of electronic state at a given structure shows against its single point, and is then listed as a doubt."}, "known_errors": ["This sort of step missed our check against measurements. Against 6 measured barriers to the desorption of H₂ from Si, Ge and diamond, and of HCl and HBr from Ge, with zero-point terms added and the lowest of our mechanisms for each, r²SCAN+rVV10 was off by 0.33 eV on average (15% of their mean size), and too high in 4. On the same structures the error was 0.34 eV (15%) in HSE06-D3(BJ), 0.43 eV (19%) in rev-vdW-DF2, 0.49 eV (21%) in RPBE. Of 8 differences over 0.3 eV between those cases, r²SCAN+rVV10 had the right sign in 8, and was off by 0.63 eV (39%) on average. Most of the references rest on desorption peaks with an assumed prefactor, and are uncertain by about 15%. The largest misses, on diamond, are each for one mechanism. ", "In 94 random steps of this kind, a second search with two to four times the tries found a path more than 0.1 eV lower, or one with no barrier, in 6, where barriers averaged 1.0 eV. Six slower ones hadn't ended, and neither search can find a mechanism that wasn't among its routes.", "On our structures, mostly of non-metals, VASP's single points repeated 133 of r²SCAN+rVV10's barriers to 0.008 eV on average (1% of their mean size), and 159 reaction energies to 0.012 eV (1%). A finer k-mesh moved such values by under 0.01 eV on average (under 1%), and by 0.17 eV at most.", "Energies are electronic ones, extrapolated to no smearing, with no zero-point, thermal or entropy terms and no spin–orbit coupling. They hold for this slab and coverage, and the slab's size wasn't varied for this case."], "doubts": ["Some of these results are doubtful; see the notes after them."], "reacting_bonds": {"site_and_mechanism": "the two groups join and leave", "bonds_to_form": ["H125–H126"], "bonds_to_break": ["N5–H125", "N3–H126"]}, "outcome": "One saddle was found on the path.", "values": [{"quantity": "barrier", "definition": "The energy of the saddle less that of the surface before the step.", "eV": {"r²SCAN+rVV10": 5.4, "HSE06-D3(BJ)": 5.81, "rev-vdW-DF2": 5.11, "RPBE": 5.19}, "agreement": "The slab's 3 methods with dispersion span 0.70 eV, or 13% of r²SCAN+rVV10's value.", "zero_point_term_to_add_eV": {"r²SCAN+rVV10": -0.36}}, {"quantity": "reverse barrier", "definition": "The energy of the saddle less that of the path's end.", "eV": {"r²SCAN+rVV10": 0.68, "HSE06-D3(BJ)": 0.72, "rev-vdW-DF2": 0.38, "RPBE": 0.62}, "agreement": "The slab's 3 methods with dispersion span 0.34 eV, or 50% of r²SCAN+rVV10's value.", "zero_point_term_to_add_eV": {"r²SCAN+rVV10": -0.02}}, {"quantity": "reaction energy", "definition": "The energy of the products apart less that of the surface before the step. It's negative where the step releases energy. The surface after is the lowest of 2 relaxed forms.", "eV": {"r²SCAN+rVV10": 4.79, "HSE06-D3(BJ)": 5.17, "rev-vdW-DF2": 4.78, "RPBE": 4.53}, "agreement": "The slab's 3 methods with dispersion agree on the sign, and span 0.39 eV, or 8% of r²SCAN+rVV10's value. RPBE, without dispersion, has the same sign as r²SCAN+rVV10.", "zero_point_term_to_add_eV": {"r²SCAN+rVV10": -0.38}}, {"quantity": "reaction energy before anything leaves", "definition": "The energy of the path's end less that of the surface before the step.", "eV": {"r²SCAN+rVV10": 4.73, "HSE06-D3(BJ)": 5.09, "rev-vdW-DF2": 4.72, "RPBE": 4.57}, "agreement": "The slab's 3 methods with dispersion agree on the sign, and span 0.37 eV, or 8% of r²SCAN+rVV10's value. RPBE, without dispersion, has the same sign as r²SCAN+rVV10.", "zero_point_term_to_add_eV": {"r²SCAN+rVV10": -0.35}}, {"quantity": "desorption energy of what leaves", "definition": "The energy of the products apart less that of the path's end. It includes the surface's relaxation afterwards, and no barrier to it was searched for.", "eV": {"r²SCAN+rVV10": 0.06, "HSE06-D3(BJ)": 0.08, "rev-vdW-DF2": 0.06, "RPBE": -0.04}, "agreement": "The slab's 3 methods with dispersion agree on the sign, and span 0.02 eV. RPBE, without dispersion, has the opposite sign to r²SCAN+rVV10.", "zero_point_term_to_add_eV": {"r²SCAN+rVV10": -0.03}}], "rate_constants": {"about": "log₁₀ of rates in s⁻¹ over one saddle at one site, by harmonic transition-state theory. Each takes its method's energies, and r²SCAN+rVV10's quantum vibrations of the atoms that the zero-point terms cover, with those under 50 cm⁻¹ raised to that. The spread is that of the methods with dispersion. It isn't the whole error, since tunnelling, other paths, anharmonic motion and the other atoms' entropy are left out. None is given where a barrier is too low for the theory, or from a molecule that the method binds by under 3kT. They haven't been checked against measurements, and aren't rates of growth or etching.", "tables": [{"of": "From the surface before the step over the saddle.", "rates": [{"celsius": 700, "log10_per_second": {"r²SCAN+rVV10": -11.6, "HSE06-D3(BJ)": -13.7, "rev-vdW-DF2": -10.1, "RPBE": -10.6}, "spread_in_decades": 3.6}, {"celsius": 900, "log10_per_second": {"r²SCAN+rVV10": -7.0, "HSE06-D3(BJ)": -8.8, "rev-vdW-DF2": -5.8, "RPBE": -6.1}, "spread_in_decades": 3.0}, {"celsius": 1100, "log10_per_second": {"r²SCAN+rVV10": -3.8, "HSE06-D3(BJ)": -5.3, "rev-vdW-DF2": -2.7, "RPBE": -3.0}, "spread_in_decades": 2.6}]}]}, "notes": ["rev-vdW-DF2's values are less sure, since the program warned of the path's end (changed order).", "In rev-vdW-DF2 the atoms' moments differ much from r²SCAN+rVV10's in the saddle.", "In RPBE the atoms' moments differ much from r²SCAN+rVV10's in the saddle."], "states": {"about": "All of these are r²SCAN+rVV10's, unless a key names another method. An atom's number is its place in the cell, and a bonded neighbour is any atom within about 1.3 times the sum of the covalent radii, which at a saddle can be a mere contact. Energies count from the surface before the step, with any arriving gas far away. An imaginary wavenumber is from DFT's curvature along a direction that the optimiser's model gave, so its size is a lower limit. Stiff vibrations are the harmonic ones above 1300 cm⁻¹, of the atoms around the reacting bonds alone. Atoms' moments are Hirshfeld's. A slab's gap and edges are those of the whole thin slab at its k-points, surface states and underside included, so they aren't the material's own. Those points omit Γ, so they can overstate even the slab's gap, and serve only to compare states. Where a molecule has no bound empty level, its LUMO is a state of its box. The dipole is the whole cell's, and is positive where its positive end is on top.", "in_order": [{"state": "the surface before the step", "is": "a minimum", "energy_eV": 0.0, "lengths_Å": {"H125–H126": 3.21, "N5–H125": 1.02, "N3–H126": 1.02}, "stiff_vibrations_per_cm": [3454, 3455], "bonded_neighbours_Å": {"N3": "H126 1.02, Ga14 1.94, Ga17 1.96, Ga15 1.96", "N5": "H125 1.02, Ga18 1.94, Ga15 1.96, Ga19 1.96", "H125": "N5 1.02", "H126": "N3 1.02"}, "bader_charges_e": {"N3": -1.47, "N5": -1.47, "H125": 0.35, "H126": 0.35}, "gap_eV": {"r²SCAN+rVV10": 3.11, "HSE06-D3(BJ)": 3.84}, "band_edges_from_the_vacuum_eV": {"r²SCAN+rVV10": {"highest_filled": -4.45, "lowest_empty": -1.34}, "HSE06-D3(BJ)": {"highest_filled": -4.94, "lowest_empty": -1.1}}, "dipole_e_Å": 0.14}, {"state": "the path's start", "is": "a minimum", "energy_eV": 0.0, "lengths_Å": {"H125–H126": 3.21, "N5–H125": 1.02, "N3–H126": 1.02}}, {"state": "the saddle", "is": "a saddle", "energy_eV": 5.4, "lengths_Å": {"H125–H126": 0.87, "N5–H125": 1.72, "N3–H126": 1.7}, "angles_deg": {"N5–H125–H126": 129, "N3–H126–H125": 130}, "imaginary_wavenumber_per_cm": 1519, "stiff_vibrations_per_cm": [2139], "bonded_neighbours_Å": {"N3": "Ga15 1.93, Ga17 1.94, Ga14 1.94", "N5": "Ga15 1.93, Ga19 1.94, Ga18 1.94", "H125": "H126 0.87", "H126": "H125 0.87"}, "bader_charges_e": {"N3": -1.27, "N5": -1.27, "H125": 0.05, "H126": 0.05}, "moments_muB": {"cell": 0.0, "N5": 0.49, "N3": -0.48}, "gap_eV": {"r²SCAN+rVV10": 0.66, "HSE06-D3(BJ)": 1.6}, "dipole_e_Å": -0.09}, {"state": "the path's end", "is": "a minimum", "energy_eV": 4.73, "lengths_Å": {"H125–H126": 0.74, "N5–H125": 3.15, "N3–H126": 2.92}, "stiff_vibrations_per_cm": [4385], "bonded_neighbours_Å": {"N3": "Ga14 1.91, Ga15 1.92, Ga17 1.93", "N5": "Ga18 1.91, Ga15 1.92, Ga19 1.93", "H125": "H126 0.74", "H126": "H125 0.74"}, "bader_charges_e": {"N3": -1.24, "N5": -1.24, "H125": 0.0, "H126": 0.0}, "moments_muB": {"cell": -2.0, "N5": -0.73, "N3": -0.72}, "gap_eV": {"r²SCAN+rVV10": 0.77, "HSE06-D3(BJ)": 1.68}, "dipole_e_Å": -0.07}, {"state": "the surface after the step", "is": "a minimum", "bonded_neighbours_Å": {"N3": "Ga14 1.91, Ga15 1.92, Ga17 1.93", "N5": "Ga18 1.91, Ga15 1.92, Ga19 1.93"}, "bader_charges_e": {"N3": -1.24, "N5": -1.24}, "moments_muB": {"cell": 2.0, "N3": 0.73, "N5": 0.73}, "gap_eV": {"r²SCAN+rVV10": 0.74, "HSE06-D3(BJ)": 1.64}, "band_edges_from_the_vacuum_eV": {"r²SCAN+rVV10": {"highest_filled": -4.74, "lowest_empty": -4.0}, "HSE06-D3(BJ)": {"highest_filled": -5.21, "lowest_empty": -3.57}}, "dipole_e_Å": -0.07}, {"state": "the leaving gas", "is": "a molecule of H₂", "lengths_Å": {"H125–H126": 0.74}, "stiff_vibrations_per_cm": [4431], "bonded_neighbours_Å": {"H125": "H126 0.74", "H126": "H125 0.74"}, "bader_charges_e": {"H125": 0.0, "H126": 0.0}, "homo_lumo_gap_eV": {"r²SCAN+rVV10": 10.91, "HSE06-D3(BJ)": 11.49}}]}, "structures": {"about": "Positions in Å of the reacting groups and the atoms that hold them, with the vacuum along +z. The slab is periodic in its plane, so two bonded atoms may be printed a cell apart. The minima and saddles are r²SCAN+rVV10's.", "the path's start": "N3 -0.92 1.59 16.64; N5 1.83 3.18 16.64; Ga14 -1.83 0.00 16.01; Ga15 0.95 1.52 16.05; Ga17 -1.91 3.18 16.06; Ga18 3.67 3.18 16.01; Ga19 0.95 4.83 16.06; H125 1.85 3.17 17.66; H126 -0.93 1.57 17.66", "the saddle": "N3 -0.86 1.63 16.52; N5 1.77 3.15 16.52; Ga14 -1.82 0.01 16.08; Ga15 0.98 1.48 15.93; Ga17 -1.91 3.20 16.06; Ga18 3.65 3.17 16.08; Ga19 0.94 4.84 16.07; H125 0.75 2.72 17.84; H126 0.00 2.29 17.83", "the path's end": "N3 -0.92 1.59 16.44; N5 1.83 3.18 16.45; Ga14 -1.85 -0.02 16.01; Ga15 0.96 1.51 16.09; Ga17 -1.92 3.20 16.07; Ga18 3.69 3.18 16.01; Ga19 0.94 4.85 16.07; H125 0.33 3.09 19.21; H126 -0.29 2.71 19.07"}, "notes_on_the_results": {"doubts": ["Another proposed path, which might be lower, came to nothing in DFT. It reacted in another way first.", "The total spin changes between the saddle and the path's end. The crossing between the spin states wasn't calculated, and may lie higher or slow the step.", "DFT gives the saddle a second imaginary vibration, of 208i cm⁻¹, so it may be no true transition state.", "The program warned of the electronic state or energy of the path's end (changed order)."]}, "run_times": ["relaxations with the learned potential PET-MAD and D3(BJ) (126 atoms): 21 s on 8 vCPUs (Intel Xeon).", "search for the step's paths with the learned potential PET-MAD and D3(BJ) (126 atoms): 429 s on 16 vCPUs (AMD EPYC).", "r²SCAN+rVV10 relaxation in our DFT code, with the learned potential PET-MAD choosing the steps, 4 runs (124 to 126 atoms): 159 to 475 s each on 16 vCPUs (AMD EPYC, Intel Xeon).", "r²SCAN+rVV10 single point in our DFT code, with a search for lower electronic states, 11 runs (124 to 126 atoms): 183 to 1,743 s each on 16 vCPUs (AMD EPYC, AMD EPYC 9755, Intel Xeon, Intel Xeon 6975P-C).", "r²SCAN+rVV10 search for saddles and their ends in our DFT code, with the learned potential PET-MAD choosing the steps, 2 runs (126 atoms): 930 to 18,943 s each on 16 vCPUs (Intel Xeon).", "r²SCAN+rVV10 relaxation of a molecule in our DFT code, with the learned potential PET-MAD choosing the steps (2 atoms): 21 s on 8 vCPUs (Intel Xeon).", "r²SCAN+rVV10 single point of a molecule in our DFT code, with a search for lower electronic states (2 atoms): 37 s on 8 vCPUs (Intel Xeon).", "rev-vdW-DF2 single point of a molecule in our DFT code, with a search for lower electronic states (2 atoms): 48 s on 8 vCPUs (Intel Xeon).", "RPBE single point of a molecule in our DFT code, with a search for lower electronic states (2 atoms): 33 s on 8 vCPUs (Intel Xeon).", "HSE06-D3(BJ) single point of a molecule in our DFT code, with a search for lower electronic states (2 atoms): 48 s on 8 vCPUs (Intel Xeon).", "rev-vdW-DF2 single point in our DFT code, with a search for lower electronic states (126 atoms): 204 s on 16 vCPUs (Intel Xeon).", "RPBE single point in our DFT code, with a search for lower electronic states (126 atoms): 133 s on 16 vCPUs (Intel Xeon).", "HSE06-D3(BJ) single point in our DFT code, with a search for lower electronic states (126 atoms): 996 s on 16 vCPUs (Intel Xeon).", "rev-vdW-DF2 single points on 3 structures in our DFT code, with a search for lower electronic states (126 atoms): 747 s on 16 vCPUs (AMD EPYC).", "RPBE single points on 3 structures in our DFT code, with a search for lower electronic states (126 atoms): 1,460 s on 16 vCPUs (Intel Xeon).", "HSE06-D3(BJ) single points on 3 structures in our DFT code, with a search for lower electronic states (126 atoms): 69 s on one H100.", "r²SCAN+rVV10 force constants by finite differences in our DFT code, 4 runs (124 to 126 atoms): 708 to 2,732 s each on 16 vCPUs (AMD EPYC).", "r²SCAN+rVV10 force constants by finite differences in our DFT code (2 atoms): 68 s on 8 vCPUs (Intel Xeon)."]}